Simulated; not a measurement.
{"formula": "Ba2Pd4PtBi3", "space_group": "P-4m2", "property": "plasma frequency and Fermi velocity", "method": {"name": "r²SCAN+rVV10", "program": "The DFT code and BoltzTraP2 26.3.1", "known_error": "In our tests on 28 metals, its plasma frequencies missed the measured ones by 13% in the median and were mostly too high, most of all in the magnets Fe and FeSn, at 1.7 and 2.6 times the measured."}, "notes": ["BoltzTraP2 interpolated the bands from 228 irreducible k-points. The sums over the Fermi surface are at 300 K, without spin–orbit coupling. The plasma frequency is Drude's, unscreened. All electrons are taken to have one mean free path λ, which isn't calculated. Correlations that make electrons heavier are left out."], "structure": {"cell": {"a": 4.732, "c": 10.966}, "sites": [["Ba", "2g", 0, 0.5, 0.2599], ["Pd", "1a", 0, 0, 0], ["Pd", "1b", 0.5, 0.5, 0], ["Pd", "2g", 0, 0.5, 0.6242], ["Pt", "1c", 0.5, 0.5, 0.5], ["Bi", "1d", 0, 0, 0.5], ["Bi", "2g", 0, 0.5, 0.8735]], "relaxed_in": "r²SCAN+rVV10", "starting_structure": "a calculated one from the Alexandria database"}, "values": {"plasma_frequency_eV": 3.9, "rms_fermi_velocity_1e5_m_per_s": 4.97, "resistivity_times_mean_free_path_1e-16_ohm_m2": 16.7, "lowest_plasma_frequency_eV": 2.35, "highest_plasma_frequency_eV": 4.47, "resistivity_times_mean_free_path_along_best_axis_1e-16_ohm_m2": 12.8, "resistivity_times_mean_free_path_along_worst_axis_1e-16_ohm_m2": 43.1}, "ground_state": {"method": "r²SCAN+rVV10", "program": "dft", "energy_above_hull_meV_per_atom": 78, "magnetic_order": "none"}, "notes_on_the_results": {"notes": ["The plasma frequency is 4.47 eV in the ab plane and 2.35 along c, with a root mean square of 3.90. On their own k-mesh, these sums have 0.58 states per eV and atom at the Fermi level.", "The resistivity times λ is 12.8 × 10⁻¹⁶ Ω m² in the ab plane and 43.1 along c, with a harmonic mean of 16.7."]}, "run_times": {"this_property": ["r²SCAN+rVV10 single point with band energies, 5 runs (10 atoms, 196 k-points): from 18 s (bands at 40 k-points) to 64 s (bands at 320 k-points) on 16 vCPUs (Intel Xeon), summing to 3.2 min.", "BoltzTraP2, band interpolation and Boltzmann transport, 3 runs (10 atoms, 7 bands): from 3 s (40 irreducible k-points) to 4 s (228 irreducible k-points) on 4 vCPUs (Intel Xeon), summing to 10 s.", "Together these used 53 vCPU-minutes."]}}